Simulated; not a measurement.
{"formula": "PtSeO3", "space_group": "P2_1/m", "property": "refractive index and optical absorption", "method": {"name": "r²SCAN+rVV10 by independent particles, moved to HSE06's gap, without excitons, local fields, phonons or spin–orbit coupling", "program": "dft", "known_error": "In our tests on 54 crystals with direct gaps over 1.2 eV, it missed the refractive index measured below the gap by 3% on average, while Abbe numbers were about a quarter too high, and absorption near the edge was often only half the measured."}, "notes": ["Local fields would lower the index and the absorption most for light polarised perpendicular to its layers. In our tests on four layered semiconductors, that index less the one within the layers was 0.2 to 0.6 too high, so a large birefringence may be half the real one, and a small one many times too small or of the wrong sign. If p, d or f levels of Pt form a band edge, spin–orbit coupling mixes them, which can brighten a weak or forbidden transition, though not one that parity forbids, and can shrink the spread between polarisations.", "If this gap lies between the filled and the empty d levels of Pt, excitations within that shell can absorb light far below it.", "The onsets share the error of HSE06's gap. We have no test on such crystals, and in our tests on nine compounds of Pd, Pt or Ir without moments, none an oxide, fluoride or chloride, HSE06 missed the measured gap by 0.3 eV on average, either way.", "Coordinates of k are in the reciprocal axes of the conventional cell.", "The remaining notes are on the crystal's structure and ground state.", "In our tests on compounds of Rh, Ir, Pd, Pt or Au with oxygen or a halogen, the gap in r²SCAN+rVV10 was typically 30 to 50% narrower than HSE06's, which may itself be too wide."], "caution": "Some of these results are doubtful; see the notes after them.", "structure": {"cell": {"a": 4.091, "b": 6.773, "c": 5.256, "beta": 88.07}, "sites": [["Pt", "2a", 0, 0, 0], ["Se", "2e", 0.4951, 0.25, 0.6421], ["O", "2e", 0.2632, 0.25, 0.9481], ["O", "4f", 0.2672, 0.551, 0.3053]], "relaxed_in": "r²SCAN+rVV10", "starting_structure": "a calculated one from the Alexandria database"}, "values": {"refractive_index_at_long_wavelengths": 2.21, "electronic_permittivity": 4.87, "refractive_index_at_589_nm": 2.29, "refractive_index_at_589_nm_by_polarisation": {"nearly perpendicular to the ab plane": 2.15, "at 5° from a": 2.28, "along b": 2.43}, "birefringence_at_long_wavelengths": 0.247, "birefringence_at_589_nm": 0.286, "abbe_number": 19, "onset_of_direct_absorption_at_1_per_μm_eV": 3.55, "onset_above_band_gap_eV": 0.25, "onset_of_direct_absorption_at_10_per_μm_eV": 4.15, "direct_absorption_at_589_nm_per_μm": 0, "efficiency_of_an_ideal_solar_cell_0.5_μm_thick_by_direct_absorption_percent": 1.0}, "ground_state": {"method": "r²SCAN+rVV10", "program": "dft", "energy_above_hull_meV_per_atom": 79, "magnetic_order": "none"}, "notes_on_the_results": {"notes": ["Every transition is moved up by 1.32 eV, which makes the least direct gap 3.49 eV, as in HSE06. The band gap in HSE06 is 3.30 eV, and without phonons nothing is absorbed between the two.", "The transition across r²SCAN+rVV10's least direct gap, at the zone-boundary point k = (0, 0, 0.5), is forbidden or nearly so: its Kane energy 2|p|²/m is under 0.01 eV. No transition at that point up to 3.0 eV higher has a mean Kane energy of 1 eV.", "Some polarisation reaches 1 per μm at 3.54 eV, and at 3.73 eV all of them do, a spread of 0.19 eV. The first polarisation lies along a and the last perpendicular to the ab plane, 87° apart.", "Up to 10 eV, the mean ε₂, smoothed, has peaks of 4.0 at 5.2 eV, 6.9 at 7.6 eV and 4.1 at 9.6 eV.", "Spin–orbit coupling, which is left out, narrows the least direct gap by 0.17 eV, and may move the onsets by as much."]}, "run_times": {"this_property": ["HSE06 single point with band energies (10 atoms, 72 k-points, bands at 6 k-points): 26 s on 16 vCPUs (AMD EPYC).", "r²SCAN+rVV10 single point with independent-particle optics, 2 runs (10 atoms, 120 k-points): 21 s (1 k-point for the optics, 26 empty bands) and 3.0 min (42 empty bands) on 4 vCPUs (AMD EPYC).", "Together these used 20 vCPU-minutes."]}}